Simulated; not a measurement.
{"formula": "CrRh6In5", "space_group": "Cmmm", "property": "electric field gradients and quadrupole couplings", "method": {"name": "r²SCAN", "program": "dft", "known_error": "In our tests on 74 crystals, none a known magnet or with a U, 83 quadrupole couplings lay typically 10% from the measured ones, but small ones can be far off, and in four salts with nearly degenerate d orbitals Fe's Mössbauer splittings were mostly 1.6 to 3 times too large."}, "notes": ["The gradients are for atoms at rest. Vzz is the tensor's principal value of largest size. A coupling is the size of eQVzz/h, for the isotope's tabulated quadrupole moment Q (Stone, IAEA, INDC(NDS)-0833, 2021). A site's number counts its element's sites in the structure's order.", "Spin–orbit coupling is left out, which can move the gradients at and beside In. In our tests it moved some heavy elements' by next to nothing, and Bi's in Bi₂Se₃ by over half.", "The gradients are those of the magnetic state, whose order, uneven filling of the orbitals or slight distortion can give a site a gradient or an asymmetry that the structure's symmetry forbids. Where it makes a site's atoms differ, the largest is given. An NQR line leaves out the hyperfine field of that order, which would split it.", "The remaining notes are on the crystal's structure and ground state.", "r²SCAN can give a metal moments that are too large, or that the real one lacks, and can choose the wrong order."], "caution": "Some of these results are doubtful; see the notes after them.", "values": {"sites": {"Cr": {"Vzz_1e21_V_per_m2": 1.28, "asymmetry": 0.3, "isotope": "53Cr", "quadrupole_coupling_size_MHz": 4.64, "highest_NQR_line_MHz": 2.36}, "Rh1": {"Vzz_1e21_V_per_m2": 0.87, "asymmetry": 0.34}, "Rh2": {"Vzz_1e21_V_per_m2": 0.19, "asymmetry": 0.16}, "In1": {"Vzz_1e21_V_per_m2": -2.94, "asymmetry": 0.11, "Vzz_axis": "along c", "isotope": "115In", "quadrupole_coupling_size_MHz": 54.9, "highest_NQR_line_MHz": 9.14}, "In2": {"Vzz_1e21_V_per_m2": 1.62, "asymmetry": 0.38, "Vzz_axis": "along c", "isotope": "115In", "quadrupole_coupling_size_MHz": 30.3, "highest_NQR_line_MHz": 4.99}, "In3": {"Vzz_1e21_V_per_m2": -0.23, "asymmetry": 0.6, "Vzz_axis": "along b", "isotope": "115In", "quadrupole_coupling_size_MHz": 4.29, "highest_NQR_line_MHz": 0.694}}}, "structure": {"cell": {"a": 4.499, "b": 13.515, "c": 6.341}, "sites": [["Cr", "2a", 0, 0, 0], ["Rh", "4l", 0, 0.5, 0.248], ["Rh", "8n", 0, 0.1664, 0.2482], ["In", "2d", 0, 0, 0.5], ["In", "4i", 0, 0.3373, 0], ["In", "4j", 0, 0.3336, 0.5]], "relaxed_in": "r²SCAN", "starting_structure": "a calculated one from the Alexandria database"}, "ground_state": {"method": "r²SCAN", "program": "dft", "energy_above_hull_meV_per_atom": 0, "magnetic_order": "antiferromagnetic"}, "notes_on_the_results": {"notes": ["At In3, a coarser mesh of k-points changes the gradient by 13%.", "By Löwdin's projections, In1's p orbital along the axis of Vzz holds 0.79 electrons, and the two across it 0.69 each on average; In2's p orbital along the axis of Vzz holds 0.68 electrons, and the two across it 0.74 each on average; In3's p orbital along the axis of Vzz holds 0.71 electrons, and the two across it 0.70 each on average. These counts move charge from anions to cations, so they compare only between sites with like neighbours, and to about 0.03 electron. In our tests an imbalance of under 0.2 electron followed the gradient poorly.", "At Cr, Rh1 and Rh2, a coarser mesh of k-points may change the gradient by up to a quarter, or by 0.04 × 10²¹ V/m² where it is small."]}, "run_times": {"this_property": ["r²SCAN single point with electric field gradients, 2 runs (24 atoms, spin-polarised): 60 s (288 k-points) and 91 s (576 k-points) on 16 vCPUs (AMD EPYC).", "r²SCAN single point (24 atoms, 288 k-points, spin-polarised): 82 s on 16 vCPUs (AMD EPYC).", "Together these used 62 vCPU-minutes."]}}